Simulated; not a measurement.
{"fragment": "AlBrI3", "formula": "AlBrI3", "face": "D0₂₃-ZrAl₃(110)", "about": "Part of a network of reactions for the thermal atomic layer deposition of ZrAl3 on itself. The slab was cut from the crystal at rev-vdW-DF2's lattice (a = 4.007, c = 17.296 Å), and is 8.6 Å thick, with its lowest 57% of atoms held and Al outermost. In rev-vdW-DF2 it had the lowest surface energy of 26 endings of 5 low-index faces that aren't polar, each in its smallest cell, at chemical potentials midway between those of the film's equilibria with its two neighbouring solids. In rev-vdW-DF2's tests of this slab with Cl, CO and an adatom, a finer k-mesh than the energies' moved an energy of adsorption by up to 0.03 eV (1.9%), a wider cell (where the site was the same) by 0.01 eV (0.7%), and more held layers by 0.05 eV (3.6%), where the percentages are of those energies' mean size. The film is taken to be this form of the crystal, though it may grow in another, or be amorphous.", "method": "Plane-wave PAW DFT. rev-vdW-DF2 made the structures and vibrations, from starts that learned potentials proposed, and r²SCAN+rVV10, optB88-vdW and RPBE are single points on those structures. optB88-vdW is close kin to rev-vdW-DF2, so their agreement shows little, and RPBE has no dispersion, so it binds large fragments too weakly. A star marks what is adsorbed. Each fragment is alone in its cell on a clean face, where a film that grows is crowded and rough. Energies are electronic, with no zero-point energy unless they say so. The slab is Al66Zr18, with its lowest 48 atoms held, in a cell of 1.47 nm² by 27.5 Å, with a dipole correction. Its k-mesh is 2×2 shifted for structures and 3×3 shifted for energies, which are extrapolated from a Gaussian smearing of 0.2 eV. Each energy had a search for lower electronic states. rev-vdW-DF2's also tested for a magnet, and the other methods have spin only where it found one. Free molecules and solids were relaxed in rev-vdW-DF2 too, in cells and meshes of their own, and each method has one cutoff for them and the slab. Atoms count as bonded within 1.22 times the sum of their covalent radii plus 0.1 Å, and hollows of different stacking aren't told apart. Wavenumbers are with the slab held still, so by the reduced mass the stretch of a bond to one of its atoms is too low, by up to about half where that atom is much the lighter.", "search": "The learned potential PET-MAD relaxed 112 starts, which were made by docking it at random sites. It then tried 96 changes to the lowest. Another learned potential relaxed 144 more starts. DFT relaxed 5 of the proposed structures.", "known_errors": ["Against 9 binding energies of H, O and small molecules on Ru, Rh and Ir, derived from measurements, the mean absolute error was 0.33 eV (29% of the mean size) in rev-vdW-DF2, 0.49 (43%) in r²SCAN+rVV10, 0.33 (29%) in optB88-vdW and 0.29 (25%) in RPBE. In rev-vdW-DF2, all of them were too strong. RPBE's error is mostly that of NH₃ and two alkanes, which it binds too weakly or not at all. In rev-vdW-DF2, 7 differences between them of over 0.2 eV (0.61 on average) were 25% off, and 100% had the right sign. So rev-vdW-DF2 missed our pass mark (0.2 eV and 25%, with differences under 50% off and 85% right in sign). Trends between faces are barely tested. No measured case had a halogen, a precursor or a large ligand, or was on Mo or a compound.", "In all 26 whole reactions that were checked against tabulated enthalpies (of metal halides, carbonyls and RuO₄), all four methods put the way from the gaseous precursor to the film too far uphill, by a mean 1.6 to 1.9 eV a molecule (47% to 57% of the mean size). Their spread doesn't show this error, and how it's shared among the steps is unknown.", "A random 75 early fragments were searched again, about three times as hard and from another seed. In rev-vdW-DF2 that found a state over 0.1 eV lower (3% of a mean formation energy) in 6 of them, by at most 0.8 eV. The larger ones among them had had about 50 to 65 starts on PET-MAD, where later ones have 112."], "first_starts_that_became_something_else_on_PET-MAD": {"AlBrI2* + I*": 48, "AlBrI* + 2 I*": 19, "AlI2* + Br* + I*": 8, "AlI3* + Br*": 5, "others": 1}, "formation_energy_eV": {"reaction": "Al(solid) + HBr(g) + 3 HI(g) → AlBrI3* + 2 H2(g)", "rev-vdW-DF2": -6.0, "r²SCAN+rVV10": -6.26, "optB88-vdW": -6.39, "RPBE": -4.79, "range": "1.60 eV, 27% of their mean size (0.39 eV without RPBE)", "signs": "agree"}, "in_rev-vdW-DF2": {"bonded": "I to 1 Al (×3)", "bonds_to_the_slab_Å": {"I3–Al(s)": [2.96], "I4–Al(s)": [3.02], "I5–Al(s)": [2.89]}, "own_bonds_Å": {"Al1–Br2": 2.27, "Al1–I3": 2.6, "Al1–I4": 2.59, "Al1–I5": 2.62}, "bader_charge_e": -0.77, "bader_charges_e": {"Al1": 2.11, "Br2": -0.75, "I3": -0.71, "I4": -0.7, "I5": -0.71}, "work_function_eV": {"clean": 4.21, "with_it": 4.68}, "largest_move_of_a_slab_atom_Å": 0.11, "wavenumbers_cm-1": "14 15 20 32 35 52 58 61 81 83 86 140 281 305 416", "poses_and_their_eV_above_it_on_the_structures_mesh": [["I to 1 Al (×3)", 0.0], ["Br to 1 Al; I to 1 Al (×2)", 0.05], ["Br to 1 Al; I to 1 Al (×2)", 0.09]], "structure_Å": "Al1 0.00 0.00 3.68; Br2 0.00 -0.06 5.95; I3 1.03 2.23 2.84; I4 1.17 -2.13 2.78; I5 -2.46 0.09 2.79; Al(s) 0.10 2.60 0.05; Al(s) 1.14 -2.37 -0.22; Al(s) -1.89 0.62 0.01"}, "doubts": ["Some of these results are doubtful; see the notes after them."], "notes_on_the_results": {"doubts": ["In DFT 1 of its 5 starts didn't stay whole, and the lowest of those became AlBrI2* + I*, so this minimum may be a high and short-lived one, whose energy is no guide to how strongly the face binds it."]}, "run_times": ["a search for a fragment's poses with the learned potential PET-MAD (89 atoms): 636 s on 16 vCPUs (Intel Xeon).", "relaxations with a learned potential, and not DFT (89 atoms): 21 s on one shared H100.", "rev-vdW-DF2 relaxation of a slab, 6 runs (84 to 89 atoms): 34 to 215 s each on 16 vCPUs (AMD EPYC, Intel Xeon).", "rev-vdW-DF2 single point on a slab, with a search for lower electronic states, 4 runs (84 to 89 atoms): 20 to 372 s each on 16 vCPUs (AMD EPYC, Intel Xeon).", "r²SCAN+rVV10 single point on a slab, with a search for lower electronic states, 2 runs (84 to 89 atoms): 112 to 113 s each on 16 vCPUs (AMD EPYC).", "optB88-vdW single point on a slab, with a search for lower electronic states, 2 runs (84 to 89 atoms): 71 to 104 s each on 16 vCPUs (AMD EPYC, Intel Xeon).", "RPBE single point on a slab, with a search for lower electronic states, 2 runs (84 to 89 atoms): 30 to 105 s each on 16 vCPUs (AMD EPYC, Intel Xeon).", "rev-vdW-DF2 force constants of an adsorbate by finite differences in the DFT code (89 atoms): 359 s on 16 vCPUs (AMD EPYC)."]}